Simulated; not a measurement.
{"formula": "CaCuP", "space_group": "I4_1md", "property": "orbital make-up of the electronic states", "method": {"name": "r²SCAN, with Löwdin's projections of the states", "program": "our DFT code", "known_error": "In our tests on 61 crystals, our DFT code and VASP agreed within 0.05 eV on a centre and 1 point on a share nine times in ten, but another choice of orbitals often changes a share by 10 to 60% of itself, and typically moves a centre by 0.1 eV, or by 0.3 for an early metal's d and 0.7 for a metal's p."}, "notes": ["Our DFT code projects the states on free atoms' orbitals, made orthogonal by Löwdin's method, and our own script averages over energy, so counts and shares are approximate.", "A shell's centre is the mean energy of the middle 80% of its filled states, over all its element's atoms, and its marks are the means around their 10% and 90% points. Its count includes its share of the bonds, so a formally empty shell has one too.", "Energies are from the Fermi level, and states are counted down to −12 eV, or −17 for P 3p. A shell may have gaps between its marks, so its centre is a mean and needn't be a level. Weight in a distant band can pull a mark far out, and the centre too.", "Densities of states are of both spins, and are converged to about 5%, except beside narrow peaks and in dips. Those at the Fermi level are averaged over about 0.1 eV, so beside a steep edge they take in its tail.", "The rest of the states lies in shells that aren't named, such as most elements' outer s, or in no orbital, as between the atoms. Most metals' empty p shells aren't projected on, so their neighbours' counts and shares take in part of that weight.", "The empty d shell of Ca is projected on for the shares, and not for the counts.", "The d shell of Ca is wide enough to take in part of the neighbours' states, so its weight at the Fermi level can be too high."], "caution": "The crystal's structure or ground state is in some doubt; see the notes after the results.", "values": {"filled_shells": {"Cu 3d": {"electrons_per_atom": 9.8, "centre_eV": -3.44, "lower_mark_eV": -4.5, "upper_mark_eV": -2.2}, "P 3p": {"electrons_per_atom": 4.7, "centre_eV": -3.12, "lower_mark_eV": -5.3, "upper_mark_eV": -0.8}}, "states_at_the_fermi_level_per_eV_per_atom": 0.26, "mean_states_per_eV_per_atom_in_ranges_from_the_fermi_level": {"−1.5 to 0 eV": 0.39, "−0.3 to 0 eV": 0.24, "0 to 0.3 eV": 0.17, "0 to 1.5 eV": 0.28}, "shares_at_the_fermi_level_percent": {"P 3p": 35, "Ca 3d": 30, "Cu 3d": 14, "the rest": 22}, "states_at_the_fermi_level_per_eV_per_atom_of_its_element": {"Ca 3d": 0.24, "Cu 3d": 0.11, "P 3p": 0.27}}, "structure": {"cell": {"a": 4.009, "c": 13.776}, "sites": [["Ca", "4a", 0, 0, 0], ["Cu", "4a", 0, 0, 0.4162], ["P", "4a", 0, 0, 0.5841]], "relaxed_in": "r²SCAN", "starting_structure": "a calculated one from the Alexandria database"}, "ground_state": {"method": "r²SCAN", "program": "our DFT code", "energy_above_hull_meV_per_atom": 60, "magnetic_order": "none"}, "notes_on_the_results": {"notes": ["Within 1.5 eV of the Fermi level the density of states, per eV and atom and averaged over about 0.1 eV, is highest (0.72) at the lower end of that range. Within 1.5 eV of the Fermi level it is lowest (0.15) at +0.20 eV.", "The remaining notes are on the crystal's structure and ground state.", "The crystal lies 60 meV per atom above another structure of this formula, one from the Materials Project in space group P6_3/mmc."]}, "run_times": {"this_property": ["Our DFT code, r²SCAN single point with density of states, 2 runs (6 atoms, 9×9×9 k-mesh, 17×17×17 k-mesh for the density of states): 26 to 42 s each on 16 vCPUs (Intel Xeon).", "Of these, the runs added for the analysis of the shells (methods run: r²SCAN) used 6.9 vCPU-minutes.", "Of these, the runs added for the analysis of the Fermi level (methods run: r²SCAN) used 11 vCPU-minutes.", "A calculation may also rest on runs that weren't added for it."]}}